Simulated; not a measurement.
{"material": "Si₀.₄₃₇₅Ge₀.₅₆₂₅/Si₀.₉₆₈₇₅Sn₀.₀₃₁₂₅ on Si(001)", "family": "junctions of silicon, germanium and tin", "design": {"substrate": "Si", "face": "001", "first": "Si0.4375Ge0.5625", "second": "Si0.96875Sn0.03125"}, "junction": "Si₀.₄₃₇₅Ge₀.₅₆₂₅/Si₀.₉₆₈₇₅Sn₀.₀₃₁₂₅ on Si(001)", "substrate": "Si", "face": "001", "method": "VASP. Each layer is strained to the substrate's lattice and relaxed in r²SCAN+rVV10. Its band edges are HSE06's, plus the shift that spin–orbit coupling gives the valence edge in r²SCAN. A superlattice of the two, relaxed in r²SCAN, lines them up. An alloy's conduction edge is the centre of its lowest unfolded valley. Its valence edge comes from the centre of its cell's three top levels, split again by the standard three-band formula, with its parents' calculated splitting under this strain and the cell's own strength of spin–orbit coupling.", "check_against_measurements": {"summary": "Against 19 measured junctions on (001), the barrier for holes missed by 0.10 eV on average, which passed narrowly. Most were measured by only one laboratory each, 17 have pure silicon as one side, and only three differ in tin, by up to 10%. The four barriers for electrons all join silicon to alloys with at most 35% germanium, so those in germanium-rich or tin alloys are unchecked, as are junctions of germanium with its tin alloys, the (110) face and the gaps.", "properties": {"barrier for holes": {"bar": "met", "least_change_taken_as_resolved": "0.2 eV"}, "barrier for electrons": {"bar": "missed, with only four measured junctions against the six needed, though those were 0.05 eV off on average", "least_change_taken_as_resolved": "0.2 eV"}}}, "limits": "The atoms are at rest and the interfaces abrupt. Each layer is taken as coherent and uniform, whether or not it could be grown so. This method's gaps are mostly too small, by up to about 0.3 eV in cubic III–V compounds, 0.5 in cubic II–VI ones and 0.9 in ZnO, so it can close a narrow gap that is really open. Against the centre of the top levels in cells of 256 atoms, in r²SCAN without spin–orbit coupling, an alloy's valence edge was mostly within 0.04 eV, but up to 0.12 too low in alloys of very unlike anions, whose highest, partly localised level lay up to 0.18 above it. The small cell also mixes the valleys, so the conduction edge can lie 0.3 eV above the cell's lowest level, and is then uncertain by about 0.1.", "definition": "A barrier is the step in energy that a carrier meets in passing from the first layer into the second, as the mean of the superlattice's two interfaces. For electrons it is the second layer's conduction edge less the first's, and for holes the first layer's valence edge less the second's.", "barriers_eV": {"HSE06": {"electrons": -0.209, "holes": 0.415}, "HSE06 with spin–orbit coupling": {"electrons": -0.209, "holes": 0.446}}, "alignment_as_calculated": "of type II, with electrons in the second layer and holes in the first, whose edges lie 0.52 eV apart", "first_layer": {"material": "Si0.4375Ge0.5625", "cell": "one special quasirandom structure of 32 atoms", "unstrained_a_by_Vegards_law_A": 5.555, "mean_strain_in_plane_percent": -2.21, "strain_along_growth_axis_percent": 1.36, "mean_tensile_stress_in_plane_GPa": -3.6, "mean_bond_lengths_A": {"Ge–Ge": 2.417, "Si–Ge": 2.376, "Si–Si": 2.338}, "band_gap_eV": {"HSE06": 0.798, "HSE06 with spin–orbit coupling": 0.733}, "HSE06_valleys_above_conduction_edge_eV": {"Δ": [0.0, 0.0, 0.31], "X": [0.14, 0.14, 0.43], "L": [0.56, 0.58, 0.57, 0.54], "Γ": [1.69]}, "splitting_of_top_two_valence_bands_from_its_parents_under_this_strain_eV": 0.1, "small_cells_own_highest_level_above_the_valence_edge_eV": 0.002, "structure_before_relaxing": {"cell_A": [[7.682, 0.0, 0.0], [0.0, 7.682, 0.0], [0.0, 0.0, 11.346]], "symbols": ["Si", "Ge", "Ge", "Si", "Si", "Si", "Ge", "Si", "Ge", "Ge", "Si", "Si", "Ge", "Ge", "Si", "Ge", "Ge", "Si", "Ge", "Si", "Ge", "Si", "Ge", "Ge", "Ge", "Ge", "Si", "Ge", "Ge", "Si", "Si", "Ge"], "positions_A": [[0.0, 0.0, 0.709], [1.92, 0.0, 2.127], [1.92, 1.92, 3.546], [0.0, 1.92, 4.964], [0.0, 0.0, 6.382], [1.92, 0.0, 7.801], [1.92, 1.92, 9.219], [0.0, 1.92, 10.637], [0.0, 3.841, 0.709], [1.92, 3.841, 2.127], [1.92, 5.762, 3.546], [0.0, 5.762, 4.964], [0.0, 3.841, 6.382], [1.92, 3.841, 7.801], [1.92, 5.762, 9.219], [0.0, 5.762, 10.637], [3.841, 0.0, 0.709], [5.762, 0.0, 2.127], [5.762, 1.92, 3.546], [3.841, 1.92, 4.964], [3.841, 0.0, 6.382], [5.762, 0.0, 7.801], [5.762, 1.92, 9.219], [3.841, 1.92, 10.637], [3.841, 3.841, 0.709], [5.762, 3.841, 2.127], [5.762, 5.762, 3.546], [3.841, 5.762, 4.964], [3.841, 3.841, 6.382], [5.762, 3.841, 7.801], [5.762, 5.762, 9.219], [3.841, 5.762, 10.637]]}, "structure_after_relaxing": {"cell_A": [[7.682, 0.0, 0.0], [0.0, 7.682, 0.0], [0.0, 0.0, 11.261]], "symbols": ["Si", "Ge", "Ge", "Si", "Si", "Si", "Ge", "Si", "Ge", "Ge", "Si", "Si", "Ge", "Ge", "Si", "Ge", "Ge", "Si", "Ge", "Si", "Ge", "Si", "Ge", "Ge", "Ge", "Ge", "Si", "Ge", "Ge", "Si", "Si", "Ge"], "positions_A": [[-0.029, 0.014, 0.704], [1.887, -0.02, 2.116], [1.914, 1.913, 3.576], [-0.008, 1.889, 4.97], [-0.001, -0.014, 6.335], [1.888, -0.023, 7.725], [1.882, 1.88, 9.151], [-0.01, 1.889, 10.579], [-0.0, 3.828, 0.676], [1.908, 3.864, 2.146], [1.884, 5.773, 3.544], [-0.007, 5.795, 4.918], [-0.03, 3.855, 6.305], [1.909, 3.861, 7.751], [1.911, 5.796, 9.122], [-0.007, 5.797, 10.524], [3.871, -0.016, 0.732], [5.795, -0.022, 2.117], [5.769, 1.88, 3.547], [3.85, 1.906, 4.947], [3.841, 0.012, 6.363], [5.793, -0.021, 7.725], [5.8, 1.914, 9.122], [3.849, 1.909, 10.552], [3.841, 3.858, 0.704], [5.774, 3.862, 2.145], [5.799, 5.797, 3.519], [3.848, 5.773, 4.888], [3.872, 3.826, 6.334], [5.775, 3.863, 7.749], [5.771, 5.77, 9.097], [3.848, 5.775, 10.494]]}}, "second_layer": {"material": "Si0.96875Sn0.03125", "cell": "one special quasirandom structure of 32 atoms", "unstrained_a_by_Vegards_law_A": 5.466, "mean_strain_in_plane_percent": -0.62, "strain_along_growth_axis_percent": 0.43, "mean_tensile_stress_in_plane_GPa": -1.1, "mean_bond_lengths_A": {"Si–Si": 2.351, "Si–Sn": 2.512}, "band_gap_eV": {"HSE06": 1.004, "HSE06 with spin–orbit coupling": 0.971}, "HSE06_valleys_above_conduction_edge_eV": {"Δ": [0.0, 0.0, 0.08], "X": [0.11, 0.11, 0.18], "L": [1.07, 1.07, 1.07, 1.07], "Γ": [2.11]}, "splitting_of_top_two_valence_bands_from_its_parents_under_this_strain_eV": 0.039, "small_cells_own_highest_level_above_the_valence_edge_eV": 0.014, "structure_before_relaxing": {"cell_A": [[7.682, 0.0, 0.0], [0.0, 7.682, 0.0], [0.0, 0.0, 10.996]], "symbols": ["Si", "Si", "Si", "Si", "Si", "Si", "Si", "Si", "Si", "Si", "Si", "Si", "Si", "Si", "Si", "Si", "Si", "Si", "Si", "Si", "Si", "Si", "Si", "Si", "Si", "Si", "Si", "Si", "Si", "Sn", "Si", "Si"], "positions_A": [[0.0, 0.0, 0.687], [1.92, 0.0, 2.062], [1.92, 1.92, 3.436], [0.0, 1.92, 4.811], [0.0, 0.0, 6.185], [1.92, 0.0, 7.56], [1.92, 1.92, 8.934], [0.0, 1.92, 10.309], [0.0, 3.841, 0.687], [1.92, 3.841, 2.062], [1.92, 5.762, 3.436], [0.0, 5.762, 4.811], [0.0, 3.841, 6.185], [1.92, 3.841, 7.56], [1.92, 5.762, 8.934], [0.0, 5.762, 10.309], [3.841, 0.0, 0.687], [5.762, 0.0, 2.062], [5.762, 1.92, 3.436], [3.841, 1.92, 4.811], [3.841, 0.0, 6.185], [5.762, 0.0, 7.56], [5.762, 1.92, 8.934], [3.841, 1.92, 10.309], [3.841, 3.841, 0.687], [5.762, 3.841, 2.062], [5.762, 5.762, 3.436], [3.841, 5.762, 4.811], [3.841, 3.841, 6.185], [5.762, 3.841, 7.56], [5.762, 5.762, 8.934], [3.841, 5.762, 10.309]]}, "structure_after_relaxing": {"cell_A": [[7.682, 0.0, 0.0], [0.0, 7.682, 0.0], [0.0, 0.0, 10.979]], "symbols": ["Si", "Si", "Si", "Si", "Si", "Si", "Si", "Si", "Si", "Si", "Si", "Si", "Si", "Si", "Si", "Si", "Si", "Si", "Si", "Si", "Si", "Si", "Si", "Si", "Si", "Si", "Si", "Si", "Si", "Sn", "Si", "Si"], "positions_A": [[0.02, -0.0, 0.713], [1.92, -0.0, 2.059], [1.92, 1.901, 3.404], [0.018, 1.9, 4.775], [0.002, 0.0, 6.18], [1.92, -0.0, 7.548], [1.92, 1.919, 8.916], [0.02, 1.902, 10.321], [0.0, 3.841, 0.688], [1.92, 3.841, 2.058], [1.92, 5.781, 3.404], [0.018, 5.782, 4.775], [0.114, 3.841, 6.075], [1.92, 3.841, 7.541], [1.92, 5.763, 8.916], [0.02, 5.78, 10.321], [3.821, -0.0, 0.713], [5.762, -0.0, 2.06], [5.762, 1.92, 3.429], [3.823, 1.9, 4.775], [3.839, 0.0, 6.18], [5.762, 0.0, 7.556], [5.762, 1.807, 9.022], [3.821, 1.902, 10.321], [3.841, 3.841, 0.688], [5.762, 3.841, 2.059], [5.762, 5.762, 3.429], [3.823, 5.782, 4.775], [3.727, 3.841, 6.075], [5.762, 3.841, 7.548], [5.762, 5.875, 9.022], [3.821, 5.78, 10.321]]}}, "superlattice_before_relaxing": {"cell_A": [[7.682, 0.0, 0.0], [0.0, 7.682, 0.0], [0.0, 0.0, 33.36]], "symbols": ["Si", "Ge", "Ge", "Si", "Si", "Si", "Ge", "Si", "Ge", "Ge", "Si", "Si", "Ge", "Ge", "Si", "Ge", "Ge", "Si", "Ge", "Si", "Ge", "Si", "Ge", "Ge", "Ge", "Ge", "Si", "Ge", "Ge", "Si", "Si", "Ge", "Si", "Ge", "Ge", "Si", "Ge", "Ge", "Si", "Si", "Ge", "Si", "Ge", "Si", "Ge", "Ge", "Si", "Ge", "Si", "Si", "Si", "Si", "Si", "Si", "Si", "Si", "Si", "Si", "Si", "Si", "Si", "Si", "Si", "Si", "Si", "Si", "Si", "Si", "Si", "Si", "Si", "Si", "Si", "Si", "Si", "Si", "Si", "Sn", "Si", "Si", "Si", "Si", "Si", "Si", "Si", "Si", "Si", "Si", "Si", "Si", "Si", "Si", "Si", "Si", "Si", "Si"], "positions_A": [[7.653, 0.014, 0.704], [1.887, 7.662, 2.116], [1.914, 1.913, 3.576], [7.674, 1.889, 4.97], [7.681, 7.668, 6.335], [1.888, 7.659, 7.725], [1.882, 1.88, 9.151], [7.672, 1.889, 10.579], [7.682, 3.828, 0.676], [1.908, 3.864, 2.146], [1.884, 5.773, 3.544], [7.675, 5.795, 4.918], [7.652, 3.855, 6.305], [1.909, 3.861, 7.751], [1.911, 5.796, 9.122], [7.675, 5.797, 10.524], [3.871, 7.666, 0.732], [5.795, 7.66, 2.117], [5.769, 1.88, 3.547], [3.85, 1.906, 4.947], [3.841, 0.012, 6.363], [5.793, 7.661, 7.725], [5.8, 1.914, 9.122], [3.849, 1.909, 10.552], [3.841, 3.858, 0.704], [5.774, 3.862, 2.145], [5.799, 5.797, 3.519], [3.848, 5.773, 4.888], [3.872, 3.826, 6.334], [5.775, 3.863, 7.749], [5.771, 5.77, 9.097], [3.848, 5.775, 10.494], [7.653, 0.014, 11.965], [1.887, 7.662, 13.377], [1.914, 1.913, 14.838], [7.674, 1.889, 16.231], [7.682, 3.828, 11.937], [1.908, 3.864, 13.407], [1.884, 5.773, 14.805], [7.675, 5.795, 16.179], [3.871, 7.666, 11.993], [5.795, 7.66, 13.378], [5.769, 1.88, 14.808], [3.85, 1.906, 16.208], [3.841, 3.858, 11.965], [5.774, 3.862, 13.407], [5.799, 5.797, 14.78], [3.848, 5.773, 16.149], [0.02, 0.0, 17.605], [1.92, 0.0, 18.95], [1.92, 1.901, 20.296], [0.018, 1.9, 21.667], [0.002, 0.0, 23.072], [1.92, 0.0, 24.44], [1.92, 1.919, 25.808], [0.02, 1.902, 27.213], [0.0, 3.841, 17.579], [1.92, 3.841, 18.949], [1.92, 5.781, 20.296], [0.018, 5.782, 21.667], [0.114, 3.841, 22.966], [1.92, 3.841, 24.432], [1.92, 5.763, 25.808], [0.02, 5.78, 27.213], [3.821, 0.0, 17.605], [5.762, 0.0, 18.951], [5.762, 1.92, 20.321], [3.823, 1.9, 21.667], [3.839, 0.0, 23.072], [5.762, 0.0, 24.447], [5.762, 1.807, 25.913], [3.821, 1.902, 27.213], [3.841, 3.841, 17.579], [5.762, 3.841, 18.95], [5.762, 5.762, 20.321], [3.823, 5.782, 21.667], [3.727, 3.841, 22.966], [5.762, 3.841, 24.44], [5.762, 5.875, 25.913], [3.821, 5.78, 27.213], [0.02, 0.0, 28.584], [1.92, 0.0, 29.929], [1.92, 1.901, 31.275], [0.018, 1.9, 32.646], [0.0, 3.841, 28.559], [1.92, 3.841, 29.928], [1.92, 5.781, 31.275], [0.018, 5.782, 32.646], [3.821, 0.0, 28.584], [5.762, 0.0, 29.93], [5.762, 1.92, 31.3], [3.823, 1.9, 32.646], [3.841, 3.841, 28.559], [5.762, 3.841, 29.929], [5.762, 5.762, 31.3], [3.823, 5.782, 32.646]]}, "superlattice_after_relaxing": {"cell_A": [[7.682, 0.0, 0.0], [0.0, 7.682, 0.0], [0.0, 0.0, 33.36]], "symbols": ["Si", "Ge", "Ge", "Si", "Si", "Si", "Ge", "Si", "Ge", "Ge", "Si", "Si", "Ge", "Ge", "Si", "Ge", "Ge", "Si", "Ge", "Si", "Ge", "Si", "Ge", "Ge", "Ge", "Ge", "Si", "Ge", "Ge", "Si", "Si", "Ge", "Si", "Ge", "Ge", "Si", "Ge", "Ge", "Si", "Si", "Ge", "Si", "Ge", "Si", "Ge", "Ge", "Si", "Ge", "Si", "Si", "Si", "Si", "Si", "Si", "Si", "Si", "Si", "Si", "Si", "Si", "Si", "Si", "Si", "Si", "Si", "Si", "Si", "Si", "Si", "Si", "Si", "Si", "Si", "Si", "Si", "Si", "Si", "Sn", "Si", "Si", "Si", "Si", "Si", "Si", "Si", "Si", "Si", "Si", "Si", "Si", "Si", "Si", "Si", "Si", "Si", "Si"], "positions_A": [[7.657, -0.002, 0.677], [1.89, 7.663, 2.096], [1.914, 1.91, 3.566], [7.674, 1.886, 4.963], [7.681, 7.666, 6.328], [1.886, 7.658, 7.722], [1.879, 1.876, 9.154], [7.672, 1.886, 10.588], [7.675, 3.84, 0.668], [1.91, 3.86, 2.133], [1.889, 5.773, 3.529], [7.675, 5.797, 4.902], [7.651, 3.857, 6.296], [1.907, 3.86, 7.75], [1.91, 5.798, 9.123], [7.674, 5.799, 10.53], [3.867, 7.675, 0.685], [5.79, 7.662, 2.089], [5.77, 1.873, 3.537], [3.851, 1.904, 4.939], [3.841, 0.013, 6.361], [5.794, 7.66, 7.722], [5.802, 1.912, 9.124], [3.849, 1.905, 10.558], [3.847, 3.846, 0.687], [5.772, 3.858, 2.142], [5.794, 5.802, 3.502], [3.848, 5.776, 4.881], [3.873, 3.826, 6.329], [5.776, 3.863, 7.748], [5.772, 5.771, 9.097], [3.847, 5.779, 10.496], [7.651, 0.013, 11.981], [1.884, 7.66, 13.398], [1.918, 1.919, 14.853], [7.672, 1.924, 16.243], [7.684, 3.828, 11.944], [1.912, 3.867, 13.416], [1.886, 5.768, 14.828], [7.672, 5.761, 16.206], [3.873, 7.664, 12.011], [5.796, 7.659, 13.405], [5.766, 1.897, 14.821], [3.853, 1.917, 16.237], [3.839, 3.86, 11.964], [5.769, 3.866, 13.406], [5.797, 5.784, 14.8], [3.85, 5.767, 16.185], [-0.014, -0.005, 17.574], [1.917, -0.001, 18.902], [1.917, 1.891, 20.277], [0.024, 1.898, 21.666], [0.004, 0.0, 23.073], [1.922, 0.0, 24.44], [1.921, 1.919, 25.805], [0.026, 1.898, 27.213], [-0.007, 3.849, 17.588], [1.92, 3.843, 18.947], [1.922, 5.792, 20.279], [0.024, 5.786, 21.664], [0.118, 3.842, 22.962], [1.921, 3.841, 24.431], [1.921, 5.764, 25.806], [0.026, 5.784, 27.215], [3.856, 0.015, 17.591], [5.765, -0.001, 18.964], [5.765, 1.921, 20.328], [3.817, 1.897, 21.66], [3.838, 0.002, 23.071], [5.761, 0.0, 24.448], [5.761, 1.805, 25.918], [3.815, 1.901, 27.215], [3.849, 3.829, 17.594], [5.763, 3.844, 18.965], [5.761, 5.763, 20.332], [3.817, 5.786, 21.665], [3.724, 3.84, 22.96], [5.761, 3.841, 24.438], [5.761, 5.877, 25.918], [3.815, 5.781, 27.216], [0.033, 0.001, 28.595], [1.922, 0.001, 29.974], [1.919, 1.925, 31.312], [-0.01, 1.896, 32.656], [0.004, 3.84, 28.551], [1.916, 3.839, 29.932], [1.916, 5.756, 31.306], [-0.01, 5.784, 32.653], [3.808, 0.001, 28.593], [5.76, 0.001, 29.913], [5.762, 1.918, 31.281], [3.85, 1.923, 32.65], [3.837, 3.84, 28.559], [5.766, 3.839, 29.915], [5.765, 5.763, 31.274], [3.849, 5.758, 32.635]]}, "run_times": ["r²SCAN+rVV10 relaxation of a strained layer in VASP, 2 runs (32 atoms): 949 to 1,274 s each on 16 vCPUs (Intel Xeon).", "r²SCAN and HSE06 levels of a strained layer in VASP, 2 runs (32 atoms): 376 to 2,419 s each on 16 vCPUs (AMD EPYC, Intel Xeon).", "r²SCAN levels of a strained layer, without and with spin–orbit coupling, in VASP, 2 runs (32 atoms): 212 to 833 s each on 16 vCPUs (AMD EPYC).", "r²SCAN relaxation of the superlattice in VASP (96 atoms): 1,166 s on 60 vCPUs (AMD EPYC)."]}